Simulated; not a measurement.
{"step": "CH2OH* → CH2* + OH*", "face": "Rh(111)", "about": "Part of a network of reactions for the thermal atomic layer deposition of Rh on itself. The slab was cut from the crystal at rev-vdW-DF2's lattice (a = 3.811 Å), and is 6.6 Å thick, with its lowest 50% of atoms held. In rev-vdW-DF2's tests of this slab with Cl, CO and an adatom, a finer k-mesh than the energies' moved an energy of adsorption by up to 0.01 eV (0.6%), a wider cell (where the site was the same) by 0.04 eV (2.1%), and more held layers by 0.06 eV (3.0%), where the percentages are of those energies' mean size. The clean slab has no moment in rev-vdW-DF2, but r²SCAN+rVV10 has a magnetic state that is 3 meV an atom lower, which isn't used.", "method": "Plane-wave PAW DFT in our DFT code. rev-vdW-DF2 made the structures and vibrations, from starts that learned potentials proposed, and r²SCAN+rVV10, optB88-vdW and RPBE are single points on those structures. optB88-vdW is close kin to rev-vdW-DF2, so their agreement shows little, and RPBE has no dispersion, so it binds large fragments too weakly. A star marks what is adsorbed. Each fragment is alone in its cell on a clean face, where a film that grows is crowded and rough. Energies are electronic, with no zero-point energy unless they say so. The slab is Rh64, with its lowest 32 atoms held, in a cell of 1.01 nm² by 22.5 Å, with a dipole correction. Its k-mesh is 2×2 shifted for structures and 3×3 shifted for energies, which are extrapolated from a Gaussian smearing of 0.2 eV. Each energy had a search for lower electronic states. rev-vdW-DF2's also tested for a magnet, and the other methods have spin only where it found one. Wavenumbers are with the slab held still, so by the reduced mass the stretch of a bond to one of its atoms is too low, by up to about half where that atom is much the lighter. Reactants and products are each at their lowest found, and apart, from runs that aren't among those timed here. Atoms count as bonded within 1.22 times the sum of their covalent radii plus 0.1 Å, and hollows of different stacking aren't told apart.", "search": "The learned potential PET-MAD began 18 scans and 40 guesses with the bonds half made, and refined the lowest, which it also tried at 24 other places. Another learned potential climbed from 32 copies of the lowest tops. DFT tried 4 of the lowest paths, and a lower one may exist. Moves between sites and conformers are taken to be faster than the step. One calculator jumped between all these structures, which is the likely cause of any warning on its trajectory's energy.", "known_errors": ["Against 15 barriers of small molecules on Ru, Rh, Ir and NiAl, derived from measurements (three are those of functionals that match molecular beams, one of them RPBE), the mean absolute error was 0.41 eV (46% of the mean size) in rev-vdW-DF2, 0.50 (55%) in r²SCAN+rVV10, 0.35 (39%) in optB88-vdW and 0.16 (18%) in RPBE. On average rev-vdW-DF2 put the 7 from the gas 0.56 eV (77%) too low, the 5 splittings on the surface 0.29 eV (31%) too low and the 3 recombinations 0.28 eV (22%) too high. In rev-vdW-DF2, 29 differences between them of over 0.2 eV (0.87 on average) were 58% off, and 86% had the right sign. So rev-vdW-DF2 missed our pass mark (0.2 eV and 25%, with differences under 50% off and 85% right in sign). RPBE met it. Trends between faces are barely tested. No measured case had a halogen, a precursor or a large ligand, or was on Mo or a silicide.", "A random 162 steps were searched again on PET-MAD alone, about three times as hard and from another seed. In rev-vdW-DF2 its top was over 0.1 eV lower (about 14% of a typical barrier) in 24, and that much higher in 11. Only 10 of the lower ones were converged saddles that lead to the products, and those were at most 0.5 eV lower.", "As a test of the program alone, VASP made r²SCAN+rVV10 single points on the same structures for 1099 steps of smaller fragments without spin. Its barriers differed from our DFT code's by a mean 0.004 eV (0.6% of their mean size), and by at most 0.03."], "outcome": "The top is a saddle that was converged on DFT's forces, with a negative curvature along its mode. DFT relaxations from its two sides gave the structures before and after it. Those could stop at 0.05 eV/Å, so either may be a shelf and no true minimum.", "top_above_the_reactants_eV": {"rev-vdW-DF2": 0.94, "r²SCAN+rVV10": 0.93, "optB88-vdW": 0.92, "RPBE": 1.05, "range": "0.13 eV, 14% of their mean size (0.02 eV without RPBE)"}, "reaction_energy_eV": {"rev-vdW-DF2": -0.26, "r²SCAN+rVV10": -0.44, "optB88-vdW": -0.17, "RPBE": -0.03, "range": "0.41 eV, 182% of their mean size (0.27 eV without RPBE)", "signs": "too near zero to tell"}, "rates": {"about": "By transition-state theory, at kT/h over the highest in free energy of the top and the two sides, with no tunnelling, diffusion or count of equivalent paths. Where two fragments meet, a constant is per site, and is to be multiplied by both coverages. The adsorbate's atoms vibrate harmonically on a rigid slab, with imaginary modes and those under 50 cm⁻¹ raised to that, which understates the entropy of what is loosely bound.", "°C": [200, 300, 400], "forward": {"rev-vdW-DF2_zero_point_change_to_the_top_eV": -0.11, "rev-vdW-DF2_prefactor_over_the_top_at_300_°C_per_s": "6.6e+12", "log10_rate_constant_per_s": {"rev-vdW-DF2": [3.9, 5.5, 6.7], "r²SCAN+rVV10": [4.0, 5.6, 6.8], "optB88-vdW": [4.1, 5.7, 6.8], "RPBE": [2.7, 4.6, 5.9], "range": [1.4, 1.1, 0.9], "range_without_RPBE": [0.2, 0.2, 0.1]}}, "backward": {"rev-vdW-DF2_zero_point_change_to_the_top_eV": 0.06, "rev-vdW-DF2_prefactor_over_the_top_at_300_°C_per_s": "9.6e+12", "log10_rate_constant_per_s": {"rev-vdW-DF2": [-0.5, 1.9, 3.5], "r²SCAN+rVV10": [-2.3, 0.4, 2.3], "optB88-vdW": [0.8, 2.9, 4.4], "RPBE": [0.9, 3.0, 4.5], "range": [3.2, 2.6, 2.2], "range_without_RPBE": [3.1, 2.5, 2.1]}}}, "in_rev-vdW-DF2": {"apart": {"CH2OH*": "C to 1 Rh; O to 1 Rh", "CH2*": "C to 3 Rh; H to 1 Rh", "OH*": "O to 3 Rh"}, "along_the_path": {"before": {"eV_against_the_top_on_the_structures_mesh": -0.91, "parting_C1–O4_Å": 1.46, "bonded": "C to 1 Rh; O to 1 Rh"}, "top": {"eV_against_the_top_on_the_structures_mesh": 0.0, "parting_C1–O4_Å": 2.08, "bonded": "C to 1 Rh; O to 2 Rh"}, "after": {"eV_against_the_top_on_the_structures_mesh": -1.17, "parting_C1–O4_Å": 3.92, "bonded": "C to 3 Rh; H to 1 Rh; O to 2 Rh"}}, "at_the_top": {"bonds_to_the_slab_Å": {"C1–Rh(s)": [1.89], "O4–Rh(s)": [2.17, 2.17]}, "own_bonds_Å": {"C1–H2": 1.1, "C1–H3": 1.1, "O4–H5": 0.98}, "bader_charge_e": -0.34, "bader_charges_e": {"C1": -0.04, "H2": 0.07, "H3": 0.07, "O4": -0.98, "H5": 0.55}, "work_function_eV": {"clean": 5.43, "with_it": 4.78}, "d_band_centre_of_the_bonded_atoms_when_clean_eV": -1.77, "largest_move_of_a_slab_atom_Å": 0.16, "wavenumbers_cm-1": "290i 134 172 181 365 528 600 600 645 670 957 1312 2965 3069 3538", "structure_Å": "C1 0.00 0.00 2.01; H2 0.92 0.01 2.60; H3 -0.93 -0.01 2.59; O4 0.01 -2.06 1.75; H5 0.01 -2.80 2.40; Rh(s) 0.01 0.34 0.15; Rh(s) -1.34 -2.05 0.05; Rh(s) 1.36 -2.05 0.05"}}, "run_times": ["a search for a fragment's poses with the learned potential PET-MAD (69 atoms): 173 s on 16 vCPUs (AMD EPYC).", "a search for a step's saddles with the learned potential PET-MAD (69 atoms): 435 s on 16 vCPUs (AMD EPYC).", "rev-vdW-DF2 search for a saddle and its ends in our DFT code, with the learned potential PET-MAD choosing the steps, 2 runs (69 atoms): 344 to 719 s each on 16 vCPUs (AMD EPYC).", "rev-vdW-DF2 relaxation of a slab in our DFT code (64 atoms): 27 s on 16 vCPUs (AMD EPYC).", "rev-vdW-DF2 single point on a slab in our DFT code, with a search for lower electronic states, 3 runs (64 to 69 atoms): 21 to 254 s each on 16 vCPUs (AMD EPYC).", "r²SCAN+rVV10 single point on a slab in our DFT code, with a search for lower electronic states, 2 runs (64 to 69 atoms): 103 to 126 s each on 16 vCPUs (AMD EPYC).", "optB88-vdW single point on a slab in our DFT code, with a search for lower electronic states, 2 runs (64 to 69 atoms): 43 to 44 s each on 16 vCPUs (AMD EPYC).", "RPBE single point on a slab in our DFT code, with a search for lower electronic states, 2 runs (64 to 69 atoms): 26 to 59 s each on 16 vCPUs (AMD EPYC).", "searches for saddles and their ends with a learned potential, and not DFT (69 atoms): 19 s on one shared H100.", "rev-vdW-DF2 force constants of an adsorbate by finite differences in our DFT code (69 atoms): 327 s on 16 vCPUs (AMD EPYC)."]}